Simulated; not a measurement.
{"formula": "C14H18Br4GeN2", "space_group": "C2/m", "property": "band gap under pressure", "method": {"name": "r²SCAN+rVV10, from cells of slightly less and more volume with the shape and atoms relaxed, at 0 K", "program": "dft", "known_error": "In our tests of r²SCAN on nine mostly stiff crystals without moments, the gap's dE/d ln V was on average 1.0 eV from the measured one and its dE/dP 7 meV per GPa, though a soft crystal's error per GPa can be many times that."}, "notes": ["Its molecules, chains or layers are only weakly bound to one another, so the modulus, and any slope per GPa, is rough.", "The remaining notes are on the crystal's structure and ground state.", "In a crystal of molecules, the gap in r²SCAN+rVV10 was typically 35 to 45% narrower than by G₀W₀ in our tests."], "caution": "Some of these results are doubtful; see the notes after them.", "structure": {"cell": {"a": 16.232, "b": 7.216, "c": 8.077, "beta": 113.18}, "sites": [["N", "4i", 0.1296, 0, 0.9988], ["H", "4i", 0.0792, 0, 0.7211], ["H", "4i", 0.1656, 0, 0.5466], ["H", "4i", 0.1885, 0, 0.276], ["H", "4i", 0.344, 0, 0.4501], ["H", "4i", 0.3658, 0, 0.9975], ["H", "8j", 0.0915, 0.3787, 0.6475], ["H", "8j", 0.2311, 0.3784, 0.3559], ["Ge", "2a", 0, 0, 0], ["C", "4i", 0.1399, 0, 0.8425], ["C", "4i", 0.2014, 0, 0.1544], ["C", "4i", 0.224, 0, 0.8353], ["C", "4i", 0.2315, 0, 0.6568], ["C", "4i", 0.2883, 0, 0.1612], ["C", "4i", 0.2989, 0, 0.9979], ["C", "4i", 0.3661, 0, 0.3391], ["Br", "8j", 0.0454, 0.2426, 0.2315]], "relaxed_in": "r²SCAN+rVV10", "starting_structure": "a measured one from the Crystallography Open Database"}, "values": {"gap_slope_with_pressure_meV_per_GPa": -40.3, "gap_slope_with_log_volume_eV": 0.53, "least_direct_gap_slope_with_log_volume_eV": 0.53, "hydrostatic_bulk_modulus_GPa": 13.2}, "ground_state": {"method": "r²SCAN+rVV10", "program": "dft", "energy_above_hull_meV_per_atom": 139, "band_gap_eV": 2.14, "magnetic_order": "none"}, "notes_on_the_results": {"notes": ["With 2% less and more volume (steps of 0.02 in ln V), and the shape and atoms relaxed, the pressure changes by +0.29 and −0.24 GPa, which is a bulk modulus of 13.2 GPa. Each 1% of volume changes a by 0.18%, b by 0.49% and c by 0.35%, and the angles too.", "The r²SCAN+rVV10 gap changes by −10 meV when squeezed and by +11 meV when stretched, so dE/d ln V is 0.53 eV and dE/dP is −40.3 meV per GPa.", "The gap stays direct, so the least direct gap has nearly the same slope.", "Its elastic constants didn't settle whether the structure is mechanically stable, and these results are for it with its symmetry kept.", "A slope of under 1 eV in the volume is within the method's error, so even its sign is unsure."]}, "run_times": {"this_property": ["r²SCAN+rVV10 relaxation in a fixed cell, 9 runs (39 atoms, 96 k-points): from 12 s (3 steps) to 50 s (7 steps) on 16 vCPUs, summing to 3.7 min.", "r²SCAN+rVV10 single point with band energies, 3 runs (39 atoms, 30 k-points): from 7 s (bands at 32 k-points) to 9 s (bands at 31 k-points) on 16 vCPUs (AMD EPYC), summing to 23 s.", "Together these used 66 vCPU-minutes."]}}